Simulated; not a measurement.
{"series": "On CoCl₂(10-14), one Co atom takes one OH after another", "what_changes": "their number", "about": "These values are gathered from the members' own records, and the series may have further members that aren't given here. A pair of members is compared in the methods that have both. The methods disagree on it if two put it in opposite orders, each by more than any stated margin, and it's otherwise too close to tell if one is within that margin. Signs are counted likewise. A percentage is null where the mean size is within the margin. Agreement between methods doesn't show that they're right.", "quantities": [{"quantity": "the energy to take up the last ligand from its acid, in eV", "methods_and_checks": ["A model of a step in thermal atomic layer etching. Materials and reagents are varied systematically, so this pair needn't be a known or workable etch. Each value is the energy of its equation's right side less the left, so a large positive one is a very unfavourable step. What isn't in square brackets is a gas. Each gas is the one written molecule, though some would condense or form dimers, as those of Al and Ga do strongly. Plane-wave PAW DFT, with no zero-point terms. Learned potentials proposed the structures, r²SCAN+rVV10 converged them, and any other method is a single point on those. RPBE has no dispersion term, so can put a state that dispersion binds, as it does a large adsorbed molecule, far too high. This sort missed our check against the temperatures at which chlorosilanes and TiCl₄ begin to etch fluoride powders, which tests only an order. Over 17 cases, the energy of an atom's whole removal from one flat face in r²SCAN+rVV10 put 28 of 38 like pairs (74%) in the measured order, where the mark was 75% and chance gives 50%. Those cases rest on seven slabs, and no other ligand or sort of surface was tested. With two or more ligands on the atom, one search alone can miss a far lower form. "], "members": [{"member": "1", "note": "[surface] + H₂O → [Co with 1 OH] + HCl. With 1 OH, 1 OH lies under the surface, and no way there was calculated. So that state's energy isn't that of binding on top. HSE06-D3(BJ) is less sure here.", "r²SCAN+rVV10": 0.34, "HSE06-D3(BJ)": 0.45, "rev-vdW-DF2": 0.43, "RPBE": 0.4, "ωB97M-V": 0.31}, {"member": "2", "note": "[Co with 1 OH] + H₂O → [Co with 2 OH] + HCl. With 1 OH, 1 OH lies under the surface, and no way there was calculated. So that state's energy isn't that of binding on top. With 2 OH, 1 OH lies under the surface, and no way there was calculated. So that state's energy isn't that of binding on top. HSE06-D3(BJ) is less sure here. Its own record lists a doubt.", "r²SCAN+rVV10": 0.49, "HSE06-D3(BJ)": 0.58, "rev-vdW-DF2": 0.5, "RPBE": 0.39, "ωB97M-V": 0.44}], "agreement": {"margin": 0.03, "all methods but RPBE": {"on_each_member's_sign": {"agree": 2, "disagree": 0}, "on_each_pair's_order": {"agree": 1, "disagree": 0}}, "all methods": {"on_each_member's_sign": {"agree": 2, "disagree": 0}, "on_each_pair's_order": {"agree": 0, "disagree": 0, "too_close_to_tell": 1}}, "HSE06-D3(BJ) against r²SCAN+rVV10": {"on_each_member's_sign": {"agree": 2, "disagree": 0}, "on_each_pair's_order": {"agree": 1, "disagree": 0}, "mean_difference": 0.1, "mean_absolute_difference_as_percent_of_the_mean_size": 24.1, "mean_absolute_difference_in_changes_between_members_as_percent_of_their_mean_size": 13.3}, "rev-vdW-DF2 against r²SCAN+rVV10": {"on_each_member's_sign": {"agree": 2, "disagree": 0}, "on_each_pair's_order": {"agree": 1, "disagree": 0}, "mean_difference": 0.05, "mean_absolute_difference_as_percent_of_the_mean_size": 12.0, "mean_absolute_difference_in_changes_between_members_as_percent_of_their_mean_size": 53.3}, "ωB97M-V against r²SCAN+rVV10": {"on_each_member's_sign": {"agree": 2, "disagree": 0}, "on_each_pair's_order": {"agree": 1, "disagree": 0}, "mean_difference": -0.04, "mean_absolute_difference_as_percent_of_the_mean_size": 9.6, "mean_absolute_difference_in_changes_between_members_as_percent_of_their_mean_size": 13.3}, "RPBE against r²SCAN+rVV10": {"on_each_member's_sign": {"agree": 2, "disagree": 0}, "on_each_pair's_order": {"agree": 0, "disagree": 0, "too_close_to_tell": 1}, "mean_difference": -0.02, "mean_absolute_difference_as_percent_of_the_mean_size": 19.3, "mean_absolute_difference_in_changes_between_members_as_percent_of_their_mean_size": 106.7}}}, {"quantity": "the energy for the atom to leave with its ligands, in eV", "methods_and_checks": ["A model of a step in thermal atomic layer etching. Materials and reagents are varied systematically, so this pair needn't be a known or workable etch. Each value is the energy of its equation's right side less the left, so a large positive one is a very unfavourable step. What isn't in square brackets is a gas. Each gas is the one written molecule, though some would condense or form dimers, as those of Al and Ga do strongly. Plane-wave PAW DFT, with no zero-point terms. Learned potentials proposed the structures, r²SCAN+rVV10 converged them, and any other method is a single point on those. RPBE has no dispersion term, so can put a state that dispersion binds, as it does a large adsorbed molecule, far too high. This sort missed our check against the temperatures at which chlorosilanes and TiCl₄ begin to etch fluoride powders, which tests only an order. Over 17 cases, the energy of an atom's whole removal from one flat face in r²SCAN+rVV10 put 28 of 38 like pairs (74%) in the measured order, where the mark was 75% and chance gives 50%. Those cases rest on seven slabs, and no other ligand or sort of surface was tested. With two or more ligands on the atom, one search alone can miss a far lower form. "], "members": [{"member": "1", "note": "[Co with 1 OH] → [vacancy] + CoCl(OH). With 1 OH, 1 OH lies under the surface, and no way there was calculated. So that state's energy isn't that of binding on top. HSE06-D3(BJ) is less sure here.", "r²SCAN+rVV10": 3.31, "HSE06-D3(BJ)": 3.46, "rev-vdW-DF2": 2.42, "RPBE": 1.24, "ωB97M-V": 3.63}, {"member": "2", "note": "[Co with 2 OH] → [vacancy] + Co(OH)₂. With 2 OH, 1 OH lies under the surface, and no way there was calculated. So that state's energy isn't that of binding on top. HSE06-D3(BJ) is less sure here. Its own record lists a doubt.", "r²SCAN+rVV10": 3.67, "HSE06-D3(BJ)": 3.8, "rev-vdW-DF2": 2.71, "RPBE": 1.67, "ωB97M-V": 4.08}], "agreement": {"margin": 0.03, "all methods but RPBE": {"on_each_member's_sign": {"agree": 2, "disagree": 0}, "on_each_pair's_order": {"agree": 1, "disagree": 0}}, "all methods": {"on_each_member's_sign": {"agree": 2, "disagree": 0}, "on_each_pair's_order": {"agree": 1, "disagree": 0}}, "HSE06-D3(BJ) against r²SCAN+rVV10": {"on_each_member's_sign": {"agree": 2, "disagree": 0}, "on_each_pair's_order": {"agree": 1, "disagree": 0}, "mean_difference": 0.14, "mean_absolute_difference_as_percent_of_the_mean_size": 4.0, "mean_absolute_difference_in_changes_between_members_as_percent_of_their_mean_size": 5.6}, "rev-vdW-DF2 against r²SCAN+rVV10": {"on_each_member's_sign": {"agree": 2, "disagree": 0}, "on_each_pair's_order": {"agree": 1, "disagree": 0}, "mean_difference": -0.925, "mean_absolute_difference_as_percent_of_the_mean_size": 26.5, "mean_absolute_difference_in_changes_between_members_as_percent_of_their_mean_size": 19.4}, "ωB97M-V against r²SCAN+rVV10": {"on_each_member's_sign": {"agree": 2, "disagree": 0}, "on_each_pair's_order": {"agree": 1, "disagree": 0}, "mean_difference": 0.365, "mean_absolute_difference_as_percent_of_the_mean_size": 10.5, "mean_absolute_difference_in_changes_between_members_as_percent_of_their_mean_size": 25.0}, "RPBE against r²SCAN+rVV10": {"on_each_member's_sign": {"agree": 2, "disagree": 0}, "on_each_pair's_order": {"agree": 1, "disagree": 0}, "mean_difference": -2.04, "mean_absolute_difference_as_percent_of_the_mean_size": 58.3, "mean_absolute_difference_in_changes_between_members_as_percent_of_their_mean_size": 19.4}}}, {"quantity": "the energy of the whole removal from this site, in eV", "methods_and_checks": ["A model of a step in thermal atomic layer etching. Materials and reagents are varied systematically, so this pair needn't be a known or workable etch. Each value is the energy of its equation's right side less the left, so a large positive one is a very unfavourable step. What isn't in square brackets is a gas. Each gas is the one written molecule, though some would condense or form dimers, as those of Al and Ga do strongly. Plane-wave PAW DFT, with no zero-point terms. Learned potentials proposed the structures, r²SCAN+rVV10 converged them, and any other method is a single point on those. RPBE has no dispersion term, so can put a state that dispersion binds, as it does a large adsorbed molecule, far too high. This sort missed our check against the temperatures at which chlorosilanes and TiCl₄ begin to etch fluoride powders, which tests only an order. Over 17 cases, the energy of an atom's whole removal from one flat face in r²SCAN+rVV10 put 28 of 38 like pairs (74%) in the measured order, where the mark was 75% and chance gives 50%. Those cases rest on seven slabs, and no other ligand or sort of surface was tested. With two or more ligands on the atom, one search alone can miss a far lower form. "], "members": [{"member": "1", "note": "[surface] + H₂O → [vacancy] + CoCl(OH) + HCl. HSE06-D3(BJ) is less sure here.", "r²SCAN+rVV10": 3.65, "HSE06-D3(BJ)": 3.9, "rev-vdW-DF2": 2.85, "RPBE": 1.64, "ωB97M-V": 3.94}, {"member": "2", "note": "[surface] + 2 H₂O → [vacancy] + Co(OH)₂ + 2 HCl. HSE06-D3(BJ) is less sure here. Its own record lists a doubt.", "r²SCAN+rVV10": 4.5, "HSE06-D3(BJ)": 4.83, "rev-vdW-DF2": 3.63, "RPBE": 2.46, "ωB97M-V": 4.84}], "agreement": {"margin": 0.03, "all methods but RPBE": {"on_each_member's_sign": {"agree": 2, "disagree": 0}, "on_each_pair's_order": {"agree": 1, "disagree": 0}}, "all methods": {"on_each_member's_sign": {"agree": 2, "disagree": 0}, "on_each_pair's_order": {"agree": 1, "disagree": 0}}, "HSE06-D3(BJ) against r²SCAN+rVV10": {"on_each_member's_sign": {"agree": 2, "disagree": 0}, "on_each_pair's_order": {"agree": 1, "disagree": 0}, "mean_difference": 0.29, "mean_absolute_difference_as_percent_of_the_mean_size": 7.1, "mean_absolute_difference_in_changes_between_members_as_percent_of_their_mean_size": 9.4}, "rev-vdW-DF2 against r²SCAN+rVV10": {"on_each_member's_sign": {"agree": 2, "disagree": 0}, "on_each_pair's_order": {"agree": 1, "disagree": 0}, "mean_difference": -0.835, "mean_absolute_difference_as_percent_of_the_mean_size": 20.5, "mean_absolute_difference_in_changes_between_members_as_percent_of_their_mean_size": 8.2}, "ωB97M-V against r²SCAN+rVV10": {"on_each_member's_sign": {"agree": 2, "disagree": 0}, "on_each_pair's_order": {"agree": 1, "disagree": 0}, "mean_difference": 0.315, "mean_absolute_difference_as_percent_of_the_mean_size": 7.7, "mean_absolute_difference_in_changes_between_members_as_percent_of_their_mean_size": 5.9}, "RPBE against r²SCAN+rVV10": {"on_each_member's_sign": {"agree": 2, "disagree": 0}, "on_each_pair's_order": {"agree": 1, "disagree": 0}, "mean_difference": -2.02, "mean_absolute_difference_as_percent_of_the_mean_size": 49.7, "mean_absolute_difference_in_changes_between_members_as_percent_of_their_mean_size": 3.5}}}, {"quantity": "the energy of the whole removal from the bulk crystal, in eV", "methods_and_checks": ["A model of a step in thermal atomic layer etching. Materials and reagents are varied systematically, so this pair needn't be a known or workable etch. Each value is the energy of its equation's right side less the left, so a large positive one is a very unfavourable step. What isn't in square brackets is a gas. Each gas is the one written molecule, though some would condense or form dimers, as those of Al and Ga do strongly. Plane-wave PAW DFT, with no zero-point terms. Learned potentials proposed the structures, r²SCAN+rVV10 converged them, and any other method is a single point on those. RPBE has no dispersion term, so can put a state that dispersion binds, as it does a large adsorbed molecule, far too high. This sort missed our check against the temperatures at which chlorosilanes and TiCl₄ begin to etch fluoride powders, which tests only an order. Over 17 cases, the energy of an atom's whole removal from one flat face in r²SCAN+rVV10 put 28 of 38 like pairs (74%) in the measured order, where the mark was 75% and chance gives 50%. Those cases rest on seven slabs, and no other ligand or sort of surface was tested. With two or more ligands on the atom, one search alone can miss a far lower form. "], "members": [{"member": "1", "note": "[Co's share of the crystal] + H₂O → CoCl(OH) + HCl.", "r²SCAN+rVV10": 3.1, "HSE06-D3(BJ)": 3.23, "rev-vdW-DF2": 2.62, "RPBE": 1.54, "ωB97M-V": 3.21}, {"member": "2", "note": "[Co's share of the crystal] + 2 H₂O → Co(OH)₂ + 2 HCl. Its own record lists a doubt.", "r²SCAN+rVV10": 3.96, "HSE06-D3(BJ)": 4.15, "rev-vdW-DF2": 3.4, "RPBE": 2.35, "ωB97M-V": 4.11}], "agreement": {"margin": 0.03, "all methods but RPBE": {"on_each_member's_sign": {"agree": 2, "disagree": 0}, "on_each_pair's_order": {"agree": 1, "disagree": 0}}, "all methods": {"on_each_member's_sign": {"agree": 2, "disagree": 0}, "on_each_pair's_order": {"agree": 1, "disagree": 0}}, "HSE06-D3(BJ) against r²SCAN+rVV10": {"on_each_member's_sign": {"agree": 2, "disagree": 0}, "on_each_pair's_order": {"agree": 1, "disagree": 0}, "mean_difference": 0.16, "mean_absolute_difference_as_percent_of_the_mean_size": 4.5, "mean_absolute_difference_in_changes_between_members_as_percent_of_their_mean_size": 7.0}, "rev-vdW-DF2 against r²SCAN+rVV10": {"on_each_member's_sign": {"agree": 2, "disagree": 0}, "on_each_pair's_order": {"agree": 1, "disagree": 0}, "mean_difference": -0.52, "mean_absolute_difference_as_percent_of_the_mean_size": 14.7, "mean_absolute_difference_in_changes_between_members_as_percent_of_their_mean_size": 9.3}, "ωB97M-V against r²SCAN+rVV10": {"on_each_member's_sign": {"agree": 2, "disagree": 0}, "on_each_pair's_order": {"agree": 1, "disagree": 0}, "mean_difference": 0.13, "mean_absolute_difference_as_percent_of_the_mean_size": 3.7, "mean_absolute_difference_in_changes_between_members_as_percent_of_their_mean_size": 4.7}, "RPBE against r²SCAN+rVV10": {"on_each_member's_sign": {"agree": 2, "disagree": 0}, "on_each_pair's_order": {"agree": 1, "disagree": 0}, "mean_difference": -1.58, "mean_absolute_difference_as_percent_of_the_mean_size": 44.9, "mean_absolute_difference_in_changes_between_members_as_percent_of_their_mean_size": 5.8}}}]}